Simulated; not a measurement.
{"formula": "ZrV4Ru5", "space_group": "P4/mmm", "property": "relaxed structure and formation energy", "method": {"name": "r²SCAN", "program": "dft", "known_error": "On magnetic metals in our tests, it missed measured formation enthalpies by 0.08 eV per atom and volumes by 2% on average. Its competing phases and elements may have used any of our builds. Put on one zero, their energies agreed within 0.13 meV per atom in nine of ten, but about one magnetic run in fifty ended in another state."}, "notes": ["A learned potential took the relaxation's first steps, and DFT finished it. No distortion of lower symmetry was looked for, except any that an order of spins or orbitals brings, so the crystal may be unstable against one.", "The hull is built from a list of measured and predicted phases of these elements, in the same method. Most of those were relaxed by a learned potential and then loosely by DFT, which in a few left the potential's cell as it was.", "In our tests the cohesive energies of 22 transition metals missed by 0.4 eV per atom on average, and a compound carries its elements' errors in proportion.", "The states at the Fermi level are averaged over about 0.1 eV.", "A label such as V1 counts that element's sites, in the structure's order.", "The formation energy is relative to ω-Zr (lower in r²SCAN than its usual form), bcc V and hcp Ru.", "Our list of phases has no other structure of this formula, so none was compared.", "r²SCAN can give a metal moments that are too large, or that the real one lacks, and can choose the wrong order."], "caution": "Some of these results are doubtful; see the notes after them.", "values": {"formation_energy_eV_per_atom": -0.362, "energy_above_hull_meV_per_atom": 45, "cohesive_energy_eV_per_atom": 5.95, "band_gap_eV": 0.0, "states_at_fermi_level_per_eV_per_atom": 0.87, "unenhanced_sommerfeld_coefficient_mJ_per_K2_per_mol_of_atoms": 2.06, "density_g_per_cm3": 9.34, "volume_Å3_per_atom": 14.23, "magnetic_order": "antiferromagnetic", "kind_of_order_is_decided_in_this_method": false, "net_moment_μB_per_formula_unit": 0.0, "dimensions_of_bonding": 3, "is_polar": false, "nearest_neighbours_Å": {"V–Ru": 2.48, "Zr–Ru": 2.98}, "neighbours": {"Zr": "8 Ru at 2.98 Å, 4 Zr at 2.98 Å and 2 V at 3.42 Å", "V1": "8 Ru (4 at 2.48 and 4 at 2.66 Å), 5 V (4 at 2.98 and 1 at 3.08 Å) and 1 Zr at 3.42 Å", "V2": "8 Ru (4 at 2.56 and 4 at 2.60 Å) and 6 V (4 at 2.98, 1 at 3.05 and 1 at 3.08 Å)", "Ru1": "8 V at 2.60 Å and 6 Ru (4 at 2.98 and 2 at 2.99 Å)", "Ru2": "4 V at 2.48 Å, 5 Ru (1 at 2.93 and 4 at 2.98 Å) and 4 Zr at 2.98 Å", "Ru3": "8 V (4 at 2.56 and 4 at 2.66 Å) and 6 Ru (1 at 2.93, 4 at 2.98 and 1 at 2.99 Å)"}, "lowest_mixture_of_other_formulas": [{"formula": "V5Ru3", "space_group": "Cmmm", "share_of_atoms": 0.4, "formation_energy_eV_per_atom": -0.367, "structure_is_from": "Alexandria"}, {"formula": "V3Ru5", "space_group": "Pbam", "share_of_atoms": 0.4, "formation_energy_eV_per_atom": -0.29, "structure_is_by_analogy": true}, {"formula": "ZrRu", "space_group": "Pm-3m", "share_of_atoms": 0.2, "formation_energy_eV_per_atom": -0.72, "structure_is_from": "the Materials Project"}], "energy_above_that_mixture_meV_per_atom": 45}, "structure": {"cell": {"a": 2.978, "c": 16.047}, "sites": [["Zr", "1a", 0, 0, 0], ["V", "2g", 0, 0, 0.2131], ["V", "2g", 0, 0, 0.405], ["Ru", "1d", 0.5, 0.5, 0.5], ["Ru", "2h", 0.5, 0.5, 0.1311], ["Ru", "2h", 0.5, 0.5, 0.3139]], "relaxed_in": "r²SCAN", "before_relaxation": {"source": "a calculated one from the Alexandria database", "space_group": "P4/mmm", "cell": {"a": 2.994, "c": 16.184}, "sites": [["Zr", "1a", 0, 0, 0], ["V", "2g", 0, 0, 0.2126], ["V", "2g", 0, 0, 0.4046], ["Ru", "1d", 0.5, 0.5, 0.5], ["Ru", "2h", 0.5, 0.5, 0.1298], ["Ru", "2h", 0.5, 0.5, 0.3138]]}}, "notes_on_the_results": {"notes": ["The magnetic order is undecided, since the lowest states are too close to rank with confidence."]}, "run_times": {"relaxation_and_ground_state": ["The learned potential PET-OMat, first guess at the structure, which DFT may not use (10 atoms): 9 s on 4 vCPUs (Intel Xeon).", "r²SCAN single point, 8 runs (10 atoms): from 10 s (64 k-points, spin-polarised) to 38 s (576 k-points, spin-polarised) on 4 vCPUs (AMD EPYC), summing to 3.1 min.", "r²SCAN single point, 5 runs (20 atoms, spin-polarised): from 16 s (196 k-points, light settings) to 35 s (288 k-points) on 16 vCPUs (AMD EPYC), summing to 2.0 min.", "r²SCAN relaxation (10 atoms, 324 k-points, spin-polarised, 5 steps): 17 s on 16 vCPUs (AMD EPYC).", "r²SCAN single point, 7 runs (spin-polarised, light settings): from 19 s (20 atoms, 200 k-points) to 3.6 min (40 atoms, 128 k-points) on 16 vCPUs (AMD EPYC), summing to 8.2 min.", "r²SCAN single point with band energies (20 atoms, 288 k-points, bands at 128 k-points, spin-polarised): 62 s on 16 vCPUs (AMD EPYC).", "Together these used 3.3 vCPU-hours."]}}